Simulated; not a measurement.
{"formula": "C9H10ClN3O", "space_group": "P-1", "property": "orbital make-up of the electronic states", "method": {"name": "r²SCAN+rVV10, with Löwdin's projections of the states", "program": "our DFT code", "known_error": "In our tests on 61 crystals, our DFT code and VASP agreed within 0.05 eV on a centre and 1 point on a share nine times in ten, but another choice of orbitals often changes a share by 10 to 60% of itself, and typically moves a centre by 0.1 eV, or by 0.3 for an early metal's d and 0.7 for a metal's p."}, "notes": ["Our DFT code projects the states on free atoms' orbitals, made orthogonal by Löwdin's method, and our own script averages over energy, so counts and shares are approximate.", "A shell's centre is the mean energy of the middle 80% of its filled states, over all its element's atoms, and its marks are the means around their 10% and 90% points. Its count includes its share of the bonds, so a formally empty shell has one too.", "Energies are from the valence-band top, and states are counted down to −12 eV. A shell may have gaps between its marks, so its centre is a mean and needn't be a level. Weight in a distant band can pull a mark far out, and the centre too.", "The shares of the highest filled and the lowest empty state are means over any states that are degenerate with them. Those within 0.3 eV can differ, since a flatter band nearby can outweigh that state.", "The rest of the states lies in shells that aren't named, such as most elements' outer s, or in no orbital, as between the atoms.", "The remaining notes are on the crystal's structure and ground state.", "In a crystal of molecules, the gap in r²SCAN+rVV10 was typically 35 to 45% narrower than by G₀W₀ in our tests."], "caution": "Some of these results are doubtful; see the notes after them.", "values": {"filled_shells": {"C 2p": {"electrons_per_atom": 2.7, "centre_eV": -5.49, "lower_mark_eV": -9.6, "upper_mark_eV": -1.9}, "H 1s": {"electrons_per_atom": 0.7, "centre_eV": -5.88, "lower_mark_eV": -10.1, "upper_mark_eV": -2.4}, "O 2p": {"electrons_per_atom": 4.7, "centre_eV": -3.02, "lower_mark_eV": -6.7, "upper_mark_eV": -1.0}, "N 2p": {"electrons_per_atom": 3.6, "centre_eV": -4.51, "lower_mark_eV": -10.0, "upper_mark_eV": -0.4}, "Cl 3p": {"electrons_per_atom": 5.1, "centre_eV": -3.36, "lower_mark_eV": -6.7, "upper_mark_eV": -1.7}}, "shares_within_0.3_eV_of_the_valence_band_top_percent": {"N 2p": 70, "H 1s": 15, "C 2p": 10, "O 2p": 2, "the rest": 3}, "shares_within_0.3_eV_of_the_conduction_band_bottom_percent": {"C 2p": 66, "N 2p": 25, "Cl 3p": 2, "H 1s": 1, "the rest": 6}, "shares_of_the_highest_filled_state_percent": {"N 2p": 68, "H 1s": 15, "C 2p": 11, "O 2p": 2, "the rest": 3}, "shares_of_the_lowest_empty_state_percent": {"C 2p": 64, "N 2p": 27, "Cl 3p": 2, "H 1s": 1, "the rest": 7}}, "structure": {"cell": {"a": 5.893, "b": 7.185, "c": 10.733, "alpha": 83.54, "beta": 80.18, "gamma": 77.64}, "sites": [["C", "2i", 0.0331, 0.2817, 0.3848], ["C", "2i", 0.0577, 0.2074, 0.0364], ["C", "2i", 0.1594, 0.0114, 0.2388], ["C", "2i", 0.1264, 0.3119, 0.9253], ["C", "2i", 0.1773, 0.6765, 0.5082], ["C", "2i", 0.2184, 0.1342, 0.1195], ["C", "2i", 0.2195, 0.9289, 0.6155], ["C", "2i", 0.3567, 0.3396, 0.9033], ["C", "2i", 0.4421, 0.1736, 0.0868], ["H", "2i", 0.0346, 0.4005, 0.3115], ["H", "2i", 0.0053, 0.371, 0.859], ["H", "2i", 0.0815, 0.8959, 0.2177], ["H", "2i", 0.1207, 0.8159, 0.9437], ["H", "2i", 0.1213, 0.7142, 0.4151], ["H", "2i", 0.2019, 0.2506, 0.4201], ["H", "2i", 0.2638, 0.5259, 0.5136], ["H", "2i", 0.3225, 0.9484, 0.2768], ["H", "2i", 0.4623, 0.8361, 0.4631], ["H", "2i", 0.428, 0.8827, 0.8505], ["O", "2i", 0.2963, 0.0642, 0.6433], ["N", "2i", 0.007, 0.8856, 0.6656], ["N", "2i", 0.3329, 0.7979, 0.5313], ["N", "2i", 0.4875, 0.7252, 0.0199], ["Cl", "2i", 0.4491, 0.4714, 0.7641]], "relaxed_in": "r²SCAN+rVV10", "starting_structure": "a measured one from the Crystallography Open Database"}, "ground_state": {"method": "r²SCAN+rVV10", "program": "our DFT code", "energy_above_hull_meV_per_atom": 235, "magnetic_order": "none"}, "notes_on_the_results": {"notes": ["What a shell has below the lowest energy that is counted, as in the 2s bands of N, O and F, is left out, so its count can be short. That limit may run through a band here, so the marks and centres of H 1s may depend on it.", "The remaining notes are on the crystal's structure and ground state.", "Its volume ends 8% smaller than in the measured structure from which it began. The calculation leaves out thermal and zero-point expansion."]}, "run_times": {"this_property": ["Our DFT code, r²SCAN+rVV10 single point with density of states (48 atoms, 60 k-points, 480-point k-mesh for the density of states): 95 s on 16 vCPUs (AMD EPYC)."]}}